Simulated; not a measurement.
{"title": "Diffusion of Y through ScAl, by Sc vacancies", "series": ["Guests in ScAl, on the Sc site", "Y in intermetallic compounds, on a host atom's site"], "method": "Plane-wave PAW DFT in our DFT code, in a neutral periodic cell of the ideal crystal, of fixed size, at 0 K, with no zero-point energy or spin–orbit coupling. The learned potential PET-OMat-S 1.0 proposed starting structures, and gives none of the values. r²SCAN relaxed them with quicker settings: a 2×2×2 k-mesh, a smearing of 0.2 eV, coarser grids, larger cores for a host's late metals, and plane waves that fade out around 390 eV. r²SCAN's energies are single points at those structures, on a 5×5×5 mesh (interpolated from a coarser one) with that cutoff at 390 eV and a search for lower electronic and magnetic states, and are extrapolated from a smearing of 0.1 eV to none. PBEsol, RPBE and optB86b-vdW gave single points on the coarse mesh, with spin only where r²SCAN has moments and with those structures stretched to each one's own lattice, and take r²SCAN's correction for the mesh.", "search": "The potential found 12 forms and tried 39 paths between them. r²SCAN then made 14 relaxations, screened the saddles that could matter by single points, and made 7 climbing-image elastic bands, from bent starts. No saddle's vibrations were calculated. The search allows one vacancy, within 6.1 Å of the guest, and at most one host atom on a wrong site, so it leaves out clusters of vacancies. This is diffusion through the perfect lattice, while in a real film grain boundaries are often much faster.", "definitions": "The migration barrier is the highest saddle of the lowest path found on which the guest can travel without end, over the defect's lowest form. The pair has to travel as a whole, so the vacancy must also get round the guest, or leave it and come back. A binding energy is positive where the two attract. The activation energies are the highest saddle over the lone guest on its site, with and without the cost of making the vacancy, and hold at low temperature while few guests are paired. But where a vacancy costs less than the binding energy, most guests on these sites are paired in equilibrium, so the one with equilibrium vacancies counts from the pair, and equals the migration barrier. Clusters aren't allowed for. A guest that prefers another sort of site has to pay that difference too. A removed host atom goes to a reservoir at either of two limits. Each is where the host meets that pure element (hexagonal close-packed Sc; face-centred cubic Al) or, if that comes first, where the other element's vacancies cost nothing. Each method has its own limits, which are named as in r²SCAN. These are outer bounds, which ignore antisites, the host's other compounds and any that the guest would form. A relaxation volume is by how much the defect would swell a free crystal, and directions are on the conventional cell's three axes.", "known_errors": "Against measurements, the main method's activation energies with equilibrium vacancies, taken at a pure element's chemical potential or midway between the two and not at these records' narrower limits, were 51% off on average (2.25 eV, and at worst 101% too high, for Mo in MoSi₂) for 10 cases in TiC, ZrC, NbC, NiAl, MoSi₂, TiSi₂, CoSi₂ and TiN, and 9 were too high. That misses our mark for the values. The other functionals erred alike. The cell's size and the search's limits explain a part. The rest, which wasn't tested, is probably that real samples are off stoichiometry, and diffuse by clusters of defects or along boundaries. So diffusion in a real film may be many decades faster. The barrier wasn't checked apart from the other terms. In tests, a final mesh 1.6 times as dense moved 9 barriers by 0.01 eV on average (0.4% of their size, and 0.03 eV at most), and 21 vacancies' formation energies by 0.03 eV on average (1.4% of their size, and 0.13 eV at most). Cells of twice the size moved 14 barriers by 0.09 eV on average (3.0% of their size, and 0.39 eV at most), and 12 vacancies' formation energies by 0.07 eV on average (2.3% of their size, and 0.29 eV at most). VASP in our DFT code's place moved 7 barriers by 0.01 eV on average (0.3% of their size, and 0.02 eV at most), and 4 vacancies' formation energies by 0.01 eV on average (0.3% of their size, and 0.02 eV at most). The search can miss a lower path or form. Of 53 routes that a test searched again, twice as hard and with other potentials, 4 ended with a saddle or a resting form over 0.1 eV lower, and 2 with one that much higher, by up to 23% of the barrier. Binding energies are less sure in proportion. The denser mesh moved 7 of them by 0.03 eV on average (9% of their size, and 0.06 eV at most), and the larger cells moved 10 by 0.04 eV (10%, and 0.14 eV at most).", "doubts": ["Some of these results are doubtful; see the notes after them."], "host": {"name": "ScAl", "structure": "CsCl type", "space_group": "Pm-3m (221)", "r²SCAN lattice constants, Å": [3.371, 3.371, 3.371], "r²SCAN bulk modulus, GPa": 81, "supercell": "108 sites, at least 14.3 Å from their images", "formation energy, eV per atom": {"r²SCAN": -0.49, "PBEsol": -0.47, "RPBE": -0.43, "optB86b-vdW": -0.48}, "r²SCAN mean Bader charges, e": {"Sc": 1.28, "Al": -1.28}, "r²SCAN chemical potentials, in eV from the pure elements'": {"Sc-rich": {"Sc": 0.0, "Al": -0.98}, "Al-rich": {"Sc": -0.98, "Al": 0.0}}}, "values": {"migration barrier, eV": {"r²SCAN": 1.68, "PBEsol": 1.7, "RPBE": 1.44, "optB86b-vdW": 1.6}, "vacancy's formation energy, eV": {"against pure Sc": {"r²SCAN": 1.25, "PBEsol": 1.28, "RPBE": 1.04, "optB86b-vdW": 1.15}, "Sc-rich": {"r²SCAN": 1.25, "PBEsol": 1.28, "RPBE": 1.04, "optB86b-vdW": 1.15}, "Al-rich": {"r²SCAN": 0.26, "PBEsol": 0.35, "RPBE": 0.17, "optB86b-vdW": 0.2}}, "activation energy with equilibrium vacancies, eV": {"Sc-rich": {"r²SCAN": 2.8, "PBEsol": 2.87, "RPBE": 2.37, "optB86b-vdW": 2.63}, "Al-rich": {"r²SCAN": 1.82, "PBEsol": 1.94, "RPBE": 1.5, "optB86b-vdW": 1.68}}, "binding energy of the lowest pair, eV": {"r²SCAN": 0.12, "PBEsol": 0.11, "RPBE": 0.11, "optB86b-vdW": 0.11}, "activation energy at a fixed concentration of vacancies, eV": {"r²SCAN": 1.56, "PBEsol": 1.59, "RPBE": 1.33, "optB86b-vdW": 1.49}, "r²SCAN binding energy of a pair 5.84 Å apart, eV": 0.12, "the path's highest hop that moves the guest": {"in which": "the guest moves 3.67 Å", "its top over the lowest pair, eV": {"r²SCAN": 1.38, "PBEsol": 1.47, "RPBE": 1.19, "optB86b-vdW": 1.36}}, "directions": "That barrier is for travel in all three dimensions.", "agreement": "r²SCAN, PBEsol, RPBE and optB86b-vdW put the migration barrier from 1.44 to 1.70 eV, a spread of 15% of r²SCAN's value."}, "rates": {"about": "Each is log₁₀ of a rate in s⁻¹, as ν exp(−E/kT) with that functional's energy. ν is 3.7 THz, the frequency in a sine-shaped well of the limiting hop's r²SCAN height, length and mass. That leaves out the entropy and the number of equivalent hops, which can add two or more decades, and an error of 0.1 eV is 0.75 decades at 400 °C.", "one pair's passages over the highest saddle": {"100 °C": {"r²SCAN": -10.1, "PBEsol": -10.4, "RPBE": -6.8, "optB86b-vdW": -9.0}, "400 °C": {"r²SCAN": -0.0, "PBEsol": -0.2, "RPBE": 1.8, "optB86b-vdW": 0.6}, "800 °C": {"r²SCAN": 4.7, "PBEsol": 4.6, "RPBE": 5.8, "optB86b-vdW": 5.1}}}, "the lowest form, in r²SCAN": {"form": "The guest is on a site of Sc, 0.09 Å from its centre. Empty site: Sc (5.7 Å from the guest).", "guest's nearest atoms' distances, Å": {"Al": [2.99, 2.99, 2.99, 3.06, 3.06, 3.06, 3.1, 3.25], "Sc": [3.33, 3.33, 3.33, 3.4, 3.4, 3.4]}, "guest's Bader charge, e": 1.26, "guest's Bader volume, Å³": 17.0, "guest's moment, μB": 0.0, "relaxation volume, Å³": -2.7, "atoms around the guest (x y z from it, Å)": "Al -1.67 -1.83 1.67; Al -1.67 1.67 -1.83; Al 1.83 1.67 1.67; Al 1.80 1.70 -1.80; Al -1.70 -1.80 -1.80; Al 1.79 -1.80 1.70; Al 1.79 -1.79 -1.79; Al -1.87 1.88 1.88; Sc -0.01 0.01 3.33; Sc -3.33 0.01 0.01; Sc -0.01 3.33 0.01; Sc 0.08 -3.40 -0.08; Sc 0.08 -0.08 -3.40; Sc 3.40 -0.09 -0.08"}, "the highest saddle, in r²SCAN": {"on a hop in which": "an atom of Sc moves 3.62 Å", "that atom's nearest atoms' distances, Å": {"Al": [2.71, 2.71, 2.71, 2.72]}, "guest's nearest atoms' distances, Å": {"Al": [2.94, 2.94, 3.01, 3.01, 3.02, 3.02, 3.05, 3.05], "Sc": [3.23, 3.29, 3.39, 3.41, 3.41, 3.78]}, "guest's Bader charge, e": 1.25, "guest's Bader volume, Å³": 16.6, "guest's moment, μB": 0.0, "relaxation volume, Å³": 7.6, "atoms around the guest (x y z from it, Å)": "Al -1.53 1.49 2.02; Al -1.53 -1.49 2.02; Al 1.66 -1.89 -1.66; Al 1.66 1.89 -1.66; Al 1.70 -1.97 1.54; Al 1.70 1.96 1.55; Al -1.93 1.61 -1.72; Al -1.93 -1.61 -1.73; Sc 3.23 0.00 -0.03; Sc -0.03 0.00 -3.29; Sc -3.38 0.00 0.24; Sc -0.24 3.40 0.02; Sc -0.24 -3.41 0.02"}, "path": {"about": "Energies here are r²SCAN's with the quicker settings, over form A, which is the lowest with the final ones. These hops can be repeated without end, and each round advances the guest by 1.95 Å along [1 1 1] on average.", "forms": {"A": {"energy, eV": 0.0, "form": "The guest is on a site of Sc, 0.09 Å from its centre. Empty site: Sc (5.7 Å from the guest)."}, "B": {"energy, eV": 0.01, "form": "The guest is on a site of Sc, 0.07 Å from its centre. Empty site: Sc (4.7 Å from the guest)."}, "C": {"energy, eV": 0.26, "form": "The guest is on a site of Sc, 0.15 Å from its centre. Empty site: Sc (3.5 Å from the guest)."}}, "hops": [{"from": "A", "to": "B", "in which": "an atom of Sc moves 3.62 Å", "top, eV": 1.56}, {"from": "B", "to": "C", "in which": "an atom of Sc moves 3.62 Å", "top, eV": 1.64}, {"from": "C", "to": "C", "in which": "the guest moves 3.67 Å", "top, eV": 1.29}, {"from": "C", "to": "B", "in which": "an atom of Sc moves 3.62 Å", "top, eV": 1.64}, {"from": "B", "to": "A", "in which": "an atom of Sc moves 3.62 Å", "top, eV": 1.56}]}, "notes_on_the_results": {"doubts": ["With the highest saddle the whole cell distorts (its far half by 0.16 Å), so that energy may depend much on the cell's size.", "A host atom's hop limits the path, and atoms can take wrong sites well under its top. Cycles with two host atoms on wrong sites weren't tried, so the barrier is an upper bound."]}, "run_times": ["r²SCAN relaxation of the perfect supercell, in our DFT code (108 atoms): 83 s on 16 vCPUs (AMD EPYC).", "r²SCAN single points at the full cutoff, on the fine mesh with a search for lower electronic states, and on the coarse mesh, in our DFT code, 7 runs (107 to 108 atoms): 26 to 39 s each on one H100.", "single points in PBEsol, RPBE, optB86b-vdW, in our DFT code, 4 runs (107 to 108 atoms): 11 to 22 s each on one H100.", "relaxations of a reference crystal or molecule in each functional, in our DFT code, 8 runs (1 to 2 atoms): 5 to 22 s each on 8 vCPUs (AMD EPYC, Intel Xeon).", "a search for forms and paths with the learned potential PET-OMat-S 1.0, which only proposes structures (107 atoms): 482 s on 8 vCPUs (AMD EPYC).", "a stretch of the search for the lowest path, which is many r²SCAN relaxations and elastic bands, in our DFT code (107 atoms): 172 s on one H100.", "a search for single sites' forms with the learned potential PET-OMat-S 1.0, which only proposes structures, 2 runs (107 to 108 atoms): 49 to 115 s each on 4 vCPUs (AMD EPYC, Intel Xeon).", "r²SCAN relaxations of one site, in our DFT code, 2 runs (107 to 108 atoms): 67 to 159 s each on 8 vCPUs (AMD EPYC, AMD EPYC 9755)."]}